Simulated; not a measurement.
{"film": "amorphous InGaZnO₄ of low density (4.75 g/cm³)", "defect": "one added H", "method": "Plane-wave PAW DFT in VASP 6.6.1, with the potentials In_d, Ga_d_GW, Zn, O and H, at 450 eV, in a periodic amorphous cell of about 72 metal atoms, made self-consistent at the one k-point (¼, ¼, ¼). Each run begins with a rough one in PBEsol, which in a charged cell gives a BRMIX warning, as it starts from neutral atoms. Every run is a single point at a structure that r²SCAN relaxed in our DFT code, in a cell that a learned potential had quenched. A defect's structure is a minimum from a search about one site. It needn't be the lowest there, nor its charge the stable one. The cell has one defect for about 100 O, and a uniform background cancels any charge. Its O are matched to the perfect film's by the least movement, which also names any vacant site, and a distance from the defect is from the nearest of that site and its H. r²SCAN and LAK are meta-GGAs, and HSE06 is a screened hybrid. A quadrupole coupling, as NMR sees it, is C_Q = eQV_zz/h, where V_zz is the largest principal value in size of the electric field gradient at the nucleus, with the atoms at rest and no spin. η is that tensor's asymmetry, from 0 to 1, and near 1 the sign of C_Q means little. Q is 2.85783 for ²H, −25.58 for ¹⁷O, 772 for ¹¹⁵In, 107 for ⁷¹Ga and 122 for ⁶⁷Zn, in mb (Pyykkö, Mol. Phys. 116, 1328, 2018), the last good to 8%. The cores are frozen, so their polarisation is left out. The atoms described are any H, any hydroxyl's O, the nearest metal to any H on metal and, where electrons are trapped, the nearby metal or pair of metals whose spheres gain most s electrons in r²SCAN. Beside an H, those must also match the metals that hold the electrons in our DFT code. If that leaves no O or no metal, the most changed one is added, which is that within 4 Å whose 1s level the defect moves most, up or down. In, Ga and Zn count as bonded to O within 2.65, 2.35 and 2.5 Å, and to H within 2.45, 2.2 and 2.25, and H to O within 1.3.", "film's_making": "The film is modelled by 8 cubic, periodic and stoichiometric cells of 168 atoms, with no surface and no hydrogen of their own. A learned potential cooled each from a melt, at 10 K/ps from 1,900 to 700 K, in a swollen box that it then released, which left it less dense, with wider voids. r²SCAN relaxed the cells to zero pressure, though a cube keeps a shear stress of about 1 GPa, and aged them: it put a vacancy (neutral, and +2) or a proton at each O, or a hydride beside each metal atom, relaxed, undid that and relaxed again, and kept any form that was over 0.04 eV lower with no O–O or metal–metal bond. A wider search can still find lower ones. A sputtered or ALD film isn't made so, and its structure may differ.", "known_errors": "Against PySCF's r²SCAN with all electrons in 11 small molecules, the gradients at In, Ga and Zn were on average 10 to 12% too small with the usual potentials, and 2 to 4% with semicore ones, which free the next s and p shells. With either they were about 4% too small at O, and 3% too large at H. In four cells of amorphous InGaZnO₄, semicore potentials raised In's by 10%, Ga's by 9% and Zn's by 4%. No value here is corrected for that. In five defects' cells with the usual potentials, a cutoff of 600 eV or four k-points moved an element's in r²SCAN by under 1% on average. No larger cell was tried, and no second code has repeated a film.", "lab_check": "Against seven measured couplings of Zn, Ga and O in crystalline oxides and hydroxides, r²SCAN's median miss was 20%, which misses our bar of 15%, LAK's 20% and HSE06's 18%. r²SCAN's were 20 to 26% too small at three Ga, 43% at the one Zn, and up to 17% too large at three O. With semicore potentials, which we tried afterwards, its median miss was 18%. We found none at In or H, or in a film.", "series": "Quadrupole couplings: added H atoms in amorphous InGaZnO₄ of low density (4.75 g/cm³)", "cell": {"name": "cell 6, site 152", "atoms_with_no_defect": "In24 Ga24 Zn24 O96", "side_Å": 13.84, "film's_density_g/cm³": 4.75}, "charge": "−1", "hydrogen_is": "a hydroxyl", "atoms_within_4_Å_of_the_defect_or_described_below,_by_their_numbers_in_this_cell,_xyz_in_Å": "H 168: 0.00 0.00 0.00; O 137: 0.25 0.51 -0.79; O 100: -0.54 -0.36 1.82; O 97: -2.20 -0.62 -0.50; Zn 60: -1.12 -0.24 -2.04; In 10: 0.97 1.15 2.07; In 19: -2.34 0.56 1.26; O 152: -1.65 2.22 0.23; In 9: 2.37 0.78 -1.23; Ga 43: -0.49 2.46 -1.39; Zn 64: -1.06 -2.32 1.36; O 117: 2.60 1.08 0.92; O 74: 2.20 -1.29 -1.91; O 134: 1.35 2.74 -1.42; O 105: -1.38 1.54 -2.80; O 125: -0.89 -3.51 -0.13; O 144: -0.78 -1.78 -3.08; O 153: -0.12 2.65 2.88; O 135: 1.54 -0.10 3.63; In 5: 2.74 1.28 -4.12", "about_this_form": ["A wider search in r²SCAN has since found a lower form at this site and charge.", "Its H is bonded as at charge +1, and metals nearby trap the two further electrons. Except in Ga-rich films with no In, such forms nearly always lie over their site's form at +1 in HSE06, even with the Fermi level at the conduction edge.", "The film doesn't go back once this defect is undone, so its changes include a lasting rearrangement."], "nuclei": [{"nucleus": "²H of atom 168", "is": "a hydroxyl's H", "neighbours_(and_how_many_O_each_metal_has)": "nearest O at 0.977 and 1.93 Å; its O has Zn at 2.00 Å (4 O), Ga at 2.17 Å (5 O), In at 2.17 Å (5 O)", "C_Q_MHz": {"r²SCAN": 0.254, "LAK": 0.253, "HSE06": 0.256}, "η": {"r²SCAN": 0.04, "LAK": 0.04, "HSE06": 0.04}}, {"nucleus": "¹⁷O of atom 137", "is": "a hydroxyl's O", "neighbours_(and_how_many_O_each_metal_has)": "Zn at 2.00 Å (4 O), Ga at 2.17 Å (5 O), In at 2.17 Å (5 O); H at 0.977 Å", "from_the_defect_Å": 0.98, "in_the_perfect_film": "Ga at 1.85 Å (4 O), Zn at 2.01 Å (4 O), In at 2.09 Å (5 O)", "moved_from_there_Å": 0.68, "in_the_perfect_film_in_r²SCAN": {"C_Q_MHz": -4.01, "η": 0.97}, "C_Q_MHz": {"r²SCAN": -6.25, "LAK": -6.5, "HSE06": -6.28}, "η": {"r²SCAN": 0.29, "LAK": 0.23, "HSE06": 0.32}}, {"nucleus": "¹¹⁵In of atom 5", "is": "a metal with a share of the trapped electrons", "neighbours": "O at 2.06, 2.13 and 2.22 Å; nearest metal Zn at 2.92 Å", "from_the_defect_Å": 5.11, "in_the_perfect_film": "O at 2.00, 2.02, 2.10 and 2.12 Å; nearest metal Zn at 3.23 Å", "moved_from_there_Å": 0.46, "s_electrons_gained_in_r²SCAN": 0.15, "in_the_perfect_film_in_r²SCAN": {"C_Q_MHz": -250, "η": 0.78}, "C_Q_MHz": {"r²SCAN": 245, "LAK": 253, "HSE06": 263}, "η": {"r²SCAN": 0.71, "LAK": 0.77, "HSE06": 0.74}}], "other_atoms_within_4_Å": {"columns": "the atom (and its neighbours), its distance from the defect in Å, C_Q in MHz in the perfect film in r²SCAN, the same here in r²SCAN, LAK and HSE06, and η here in r²SCAN", "rows": ["O 100 (In2GaZn) 1.93 2.87 2.64 2.41 2.83 0.70", "O 97 (InGaZn) 2.34 3.87 3.77 3.52 3.97 0.46", "Zn 60 (4 O) 2.34 22.9 23.4 23.9 23.9 0.43", "In 10 (4 O) 2.56 290 -306 -302 -328 0.95", "In 19 (5 O) 2.72 -204 -181 -179 -191 0.46", "O 152 (InGa2) 2.78 5.55 5.54 5.17 5.79 0.62", "In 9 (5 O) 2.78 118 -84 -82 -87 0.90", "Ga 43 (5 O, was 4 O) 2.87 23.1 16.0 16.1 16.7 0.85", "Zn 64 (4 O) 2.89 -18.8 -18.3 -18.6 -19.2 0.52", "O 117 (In3) 2.96 4.47 5.17 4.67 5.42 0.64", "O 74 (In2Ga) 3.18 5.33 5.48 5.03 5.76 0.62", "O 134 (InGaZn, was In3Zn) 3.37 2.88 -5.17 -4.88 -5.36 0.71", "O 105 (Ga2Zn) 3.48 -4.98 -5.15 -4.81 -5.39 0.92", "O 125 (In2Zn) 3.62 4.11 4.51 4.08 4.83 0.67", "O 144 (In3Zn) 3.64 1.86 1.85 1.73 1.90 0.92", "O 153 (InZn2) 3.92 5.46 5.73 5.26 5.93 0.52", "O 135 (In2Ga) 3.94 4.02 4.22 3.84 4.49 0.56"]}, "run_times": ["r²SCAN ground state, with core levels and field gradients, in VASP, 2 runs (168 to 169 atoms): 886 to 1,453 s each on 16 vCPUs (AMD EPYC, Intel Xeon).", "LAK ground state, with core levels and field gradients, in VASP (169 atoms): 772 s on 16 vCPUs (Intel Xeon).", "HSE06 ground state, with core levels and field gradients, in VASP (169 atoms): 3,951 s on 16 vCPUs (Intel Xeon)."]}